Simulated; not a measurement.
{"material": "amorphous P₁₃Sb₈S₇₉", "nominal_atomic_percent": {"P": 13.0, "S": 79.0, "Sb": 8.0}, "how_its_cells_were_made": "A learned potential (a NEP) cooled 6 melts of about 100 atoms (starting temperature 1200 K) at 0.7 K/ps, under 0.3 GPa, and another, PET-MAD, annealed them. VASP, in r²SCAN+rVV10 without spin, then relaxed each glass's atoms and volume at 0 K. The melts were cooled under a load, which was chosen to bring six trial glasses near their measured densities. So fast a quench leaves more disorder than a real glass has, and the composition may really crystallise or unmix.", "cell": "Number 2 of 6. One cell's values scatter about the glass's.", "atoms_in_the_cell": {"P": 14, "S": 81, "Sb": 8}, "structure": {"method": "A learned potential's quench, last relaxed in r²SCAN+rVV10 by our DFT code.", "cubic_cell_side_angstrom": 13.978, "positions_angstrom": {"P": [[10.53, 10.68, 8.63], [5.65, 0.56, 9.72], [10.93, 11.45, 13.62], [2.18, 13.19, 6.37], [1.94, 8.84, 10.57], [10.87, 7.46, 8.02], [6.06, 5.19, 8.13], [7.43, 3.94, 0.22], [11.93, 6.01, 0.77], [12.2, 2.97, 5.03], [5.17, 4.08, 5.16], [1.15, 8.56, 4.65], [9.78, 0.69, 4.67], [7.12, 9.77, 3.37]], "S": [[7.74, 11.25, 4.75], [11.71, 13.86, 4.19], [2.14, 5.89, 10.93], [11.76, 3.98, 11.01], [10.91, 11.52, 1.73], [12.95, 11.21, 13.19], [3.75, 9.03, 11.75], [7.32, 0.72, 10.9], [10.09, 5.73, 8.8], [6.42, 5.34, 4.38], [6.13, 2.14, 5.19], [0.74, 0.22, 13.85], [4.19, 6.41, 13.61], [12.77, 0.96, 5.56], [3.97, 13.7, 12.29], [13.35, 0.23, 10.46], [10.25, 2.75, 4.16], [1.44, 12.8, 4.47], [9.07, 3.79, 13.1], [1.91, 9.34, 2.88], [9.65, 10.17, 12.85], [8.95, 11.99, 8.99], [10.62, 13.38, 12.8], [4.31, 4.65, 7.02], [4.93, 1.1, 3.86], [0.39, 8.42, 11.89], [8.69, 0.04, 3.08], [5.97, 0.08, 7.86], [7.16, 5.76, 1.29], [11.99, 1.12, 9.32], [9.71, 8.82, 9.18], [0.3, 6.31, 11.74], [12.28, 3.89, 0.39], [1.19, 2.34, 6.97], [11.45, 7.02, 13.13], [4.44, 12.95, 10.45], [1.23, 1.42, 10.29], [10.75, 2.25, 10.58], [13.46, 3.66, 3.57], [11.12, 10.76, 6.69], [4.28, 11.5, 0.59], [7.01, 6.83, 7.33], [13.19, 0.34, 1.28], [1.71, 10.53, 9.59], [5.39, 5.61, 9.95], [8.21, 8.05, 3.58], [12.11, 4.1, 6.63], [4.66, 2.35, 10.04], [13.6, 6.83, 1.72], [1.67, 4.56, 0.75], [7.8, 9.98, 6.48], [13.1, 3.56, 12.52], [7.34, 3.6, 7.92], [2.12, 7.16, 9.3], [2.33, 3.0, 13.59], [10.5, 5.83, 2.21], [5.2, 9.19, 3.68], [7.58, 7.24, 13.91], [1.33, 6.52, 4.75], [3.39, 8.39, 13.62], [3.42, 5.6, 1.3], [4.1, 12.33, 6.32], [13.2, 9.12, 4.83], [5.37, 13.0, 13.64], [2.37, 9.37, 6.1], [9.11, 0.38, 6.43], [4.38, 2.65, 2.65], [8.78, 13.85, 13.57], [0.79, 12.82, 7.73], [0.99, 2.9, 9.04], [3.28, 12.41, 2.09], [5.69, 3.53, 13.17], [7.27, 10.93, 8.12], [12.17, 11.11, 9.72], [2.86, 1.23, 6.71], [10.3, 7.56, 6.08], [3.37, 3.75, 4.1], [7.47, 2.59, 1.8], [7.63, 10.54, 1.57], [2.32, 1.24, 0.71], [12.84, 7.66, 8.38]], "Sb": [[9.63, 1.58, 1.2], [8.91, 5.37, 6.58], [13.5, 10.19, 7.58], [12.86, 6.16, 4.02], [13.39, 11.89, 1.59], [9.33, 8.49, 1.23], [6.82, 3.28, 10.93], [3.29, 10.98, 4.23]]}}, "density": {"method": "The volume that VASP's r²SCAN+rVV10 gave after the learned potential's quench.", "known_error": "It was about 4% under the measured density in 32 chalcogenide glasses and films.", "g_per_cm3": 2.43}, "thermal_conductivity": {"method": "Calculated by the harmonic theory of Allen and Feldman, in r²SCAN+rVV10 without spin, by our plane-wave PAW DFT code. That relaxed the cell's atoms again at its volume, to 0.003 eV/Å, and found its force constants by perturbation theory, at 300 eV and Γ. They were interpolated to 4×4×4 wavevectors. The long-ranged forces of the Born charges are left out in this cell, and the levels there are smeared by 0.05 eV. A mode's diffusivity sums its couplings to the others by the heat flux, and we gave that sum's delta function a Gaussian's standard deviation of 0.66 meV, which is four spacings of the lower half of the modes. The modes have Bose–Einstein statistics, and the structure is frozen at every temperature. Anharmonicity, the long free paths of sound waves, any electrons' heat and a film's interfaces are left out.", "known_error": "It usually reads low, and it failed its check on changes. For about 35 chalcogenide glasses and films at room temperature, it gave a median of about 0.75 of the measured value, and 0.6 to 1.15 for eight in ten. Most bulk selenides read about 0.7, as did Ge₂Sb₂Te₅, the best-measured film, while one laboratory's films and two Te-rich glasses mostly read high. It followed the changes among bulk Ge–Ga–Se glasses, but among like tellurides it did worse than assuming none. Other temperatures are unchecked, and many such glasses soften or crystallise below 600 K.", "at_300_k_w_per_m_k": 0.167, "along_x_y_and_z_at_300_k_w_per_m_k": [0.155, 0.18, 0.167], "by_temperature_w_per_m_k": {"100 K": 0.145, "150 K": 0.157, "200 K": 0.162, "250 K": 0.165, "300 K": 0.167, "400 K": 0.169, "500 K": 0.17, "600 K": 0.171}, "notes_on_the_results": {"cautions": ["Its response to a field was very uneven, or off by over 10% by the program's estimate, so it was run again without the field."]}}, "run_times": ["r²SCAN+rVV10 relaxation, perturbation theory with a field and Allen–Feldman sums in our DFT code (103 atoms): 646 s on 16 vCPUs (AMD EPYC).", "r²SCAN+rVV10 relaxation, perturbation theory and Allen–Feldman sums in our DFT code (103 atoms): 443 s on 16 vCPUs (AMD EPYC)."]}